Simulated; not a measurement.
{"formula": "CaSc2Pt2", "space_group": "I4/mmm", "property": "optical response and colour of a metal", "method": {"name": "r²SCAN", "program": "dft", "known_error": "In our tests on 21 metals, its reflectance near 633 nm missed the measured one by 4 percentage points in the median, but by 19 to 28 in copper, TiN and AuAl₂, and in an earlier test by 38 in VN."}, "notes": ["The spectrum is that of independent particles, without local fields or spin–orbit coupling. The free electrons' damping isn't calculated, but taken as 0.1 eV. The transitions between bands are smeared by 0.1 eV, and their lifetimes, which would smooth peaks and dips, are left out.", "A reflectance is a flat surface's at normal incidence, and the colour is that of its mirror reflection in daylight. They and ε are means over polarisations. The film is free-standing and has that mean ε, and the sunlight is AM1.5G. The sphere is far smaller than the wavelength, and a value for a range is a mean over photon energy. The dip is the lowest clear local minimum from 390 to 750 nm, and its place is only rough.", "The lowest plasmon is taken as the first energy at which ε₁ rises through zero with an ε₂ under 2, or under 5 if that zero is sharp. The strongest peak of energy loss can lie far higher. Over 8 eV ε₁ often grazes zero, so the plasmon can be many eV wide, and another zero could have counted. Its energy hasn't been tested against measurement."], "structure": {"cell": {"a": 4.412, "c": 11.51}, "sites": [["Ca", "2a", 0, 0, 0], ["Sc", "4d", 0, 0.5, 0.25], ["Pt", "4e", 0, 0, 0.3849]], "relaxed_in": "r²SCAN", "starting_structure": "a calculated one from the Open Quantum Materials Database"}, "values": {"unscreened_plasma_energy_of_free_electrons_eV": 3.47, "least_unscreened_plasma_energy_over_polarisations_eV": 3.19, "polarisation_of_plasmon_and_onset": "along c", "lowest_plasmon_eV": 10.93, "interband_onset_eV": null, "reflectance_percent": {"450 nm": 33, "550 nm": 46, "633 nm": 54, "650 nm": 53}, "permittivity_at_633_nm": {"ε1": -3.7, "ε2": 15}, "dip_in_reflectance": {"wavelength_nm": 400, "reflectance_percent": 29}, "interband_ε2": {"0.5 eV": 49, "0.75 eV": 34, "1 eV": 19, "1.25 eV": 17, "1.5 eV": 16, "2 eV": 13, "3 eV": 6.1, "5 eV": 7.8}, "plasmonic_quality_−ε1/ε2_at_633_nm": 0.25, "colour_CIELAB": {"L*": 74, "a*": 0, "b*": 16, "C*": 16}, "sunlight_absorbed_by_an_opaque_piece_percent": 48, "daylight_through_a_10_nm_film_percent": 39, "width_of_hyperbolic_range_eV": 0.0, "absorption_of_a_small_sphere_in_water_um2_per_um3": {"400 to 700 nm": 23, "700 to 1350 nm": 8.0}, "mean_interband_ε2_from_800_to_2500_nm": 25}, "ground_state": {"method": "r²SCAN", "program": "dft", "energy_above_hull_meV_per_atom": 14, "magnetic_order": "none"}, "notes_on_the_results": {"notes": ["The free electrons' plasma energy is 3.47 eV (3.2 across c and 4.0 along c). The plasmon is given for light polarised along c, where the crystal conducts best. That polarisation's ε₁ first rises through zero at 1.63 eV, but with an ε₂ of 14 that is too damped to count as a plasmon. The lowest zero that is sharp, or has little loss, is the plasmon at 10.93 eV. By axis, the lowest plasmons are: 2.58 eV (a zero at 1.20 eV is too damped) across c and none under 8 eV (a zero at 1.63 eV is too damped) along c.", "Up to 8 eV, the mean ε₂ of the transitions between bands has a local peak of 11 at 4.2 eV. For light polarised along c, the ε₂ of the transitions between bands is already over 1 at 0.3 eV, the lowest energy that is looked at, so no onset is given. A clear window, in which it stays under 1 just above the plasmon, is looked for only where the plasmon lies under 5 eV.", "At 633 nm, by axis, ε is −5.6 + 16i across c and 0.10 + 12i along c. Depending on the polarisation, it reflects 58% across c and 46% along c, a contrast of 12 points.", "Between 0.5 and 5 eV, a small sphere of it in water absorbs with its most prominent peak at 2.49 eV, where its cross-section for each volume is 36 μm² per μm³ and ε is −1.7 + 5.0i for the polarisation that absorbs most. By 5 eV that cross-section has risen further, to 57. The sphere's plasmon needs ε₁ near −3.5 and a small ε₂.", "From 3.22 eV to 4.20 eV, ε₁ is negative for one polarisation and positive for another, and that is the widest of several such stretches. But to count as hyperbolic it has to be larger in size than ε₂ in both, and no such range is 0.05 eV wide. Within that stretch it comes nearest at 3.60 eV, where ε is 5.4 + 6.7i across c and −4.0 + 8.4i along c."]}, "run_times": {"this_property": ["r²SCAN single point with independent-particle optics (5 atoms, 512 k-points, 93 bands, k·p interpolation between the k-points): 56 s on 4 vCPUs (AMD EPYC)."]}}